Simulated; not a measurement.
{"formula": "C24H32CuN4O6", "space_group": "P-1", "property": "orbital make-up of the electronic states", "method": {"name": "r²SCAN+rVV10, with Löwdin's projections of the states", "program": "our DFT code", "known_error": "In our tests on 61 crystals, our DFT code and VASP agreed within 0.05 eV on a centre and 1 point on a share nine times in ten, but another choice of orbitals often changes a share by 10 to 60% of itself, and typically moves a centre by 0.1 eV, or by 0.3 for an early metal's d and 0.7 for a metal's p."}, "notes": ["Our DFT code projects the states on free atoms' orbitals, made orthogonal by Löwdin's method, and our own script averages over energy, so counts and shares are approximate.", "A shell's centre is the mean energy of the middle 80% of its filled states, over all its element's atoms, and its marks are the means around their 10% and 90% points. Its count includes its share of the bonds, so a formally empty shell has one too.", "Energies are from the valence-band top, and states are counted down to −12 eV. A shell may have gaps between its marks, so its centre is a mean and needn't be a level. Weight in a distant band can pull a mark far out, and the centre too.", "The shares of the highest filled and the lowest empty state are means over any states that are degenerate with them. Those within 0.3 eV can differ, since a flatter band nearby can outweigh that state.", "The rest of the states lies in shells that aren't named, such as most elements' outer s, or in no orbital, as between the atoms. Most metals' empty p shells aren't projected on, so their neighbours' counts and shares take in part of that weight.", "The remaining notes are on the crystal's structure and ground state.", "r²SCAN binds monovalent Cu in oxides too weakly against divalent Cu and the metal, by about 0.1 eV for each Cu atom in our test against measurement. So it makes Cu₂O unstable against CuO and Cu, though the real one is stable.", "Without a U, the gap in r²SCAN+rVV10 of a compound with moments on an open d shell can be several times too narrow.", "r²SCAN+rVV10 can choose the wrong magnetic order, or give one to a crystal that really has none."], "caution": "Some of these results are doubtful; see the notes after them.", "structure": {"cell": {"a": 6.704, "b": 8.859, "c": 10.928, "alpha": 76.66, "beta": 75.77, "gamma": 71.54}, "sites": [["N", "2i", 0.0175, 0.7699, 0.0504], ["N", "2i", 0.1687, 0.5103, 0.112], ["H", "2i", 0.0103, 0.7174, 0.3305], ["H", "2i", 0.091, 0.745, 0.4628], ["H", "2i", 0.0723, 0.939, 0.573], ["H", "2i", 0.0861, 0.6946, 0.7356], ["H", "2i", 0.1493, 0.4143, 0.3912], ["H", "2i", 0.2292, 0.4414, 0.5247], ["H", "2i", 0.2795, 0.3996, 0.1291], ["H", "2i", 0.2983, 0.1152, 0.4531], ["H", "2i", 0.3285, 0.864, 0.6165], ["H", "2i", 0.296, 0.1277, 0.2019], ["H", "2i", 0.3538, 0.6699, 0.002], ["H", "2i", 0.3629, 0.134, 0.5948], ["H", "2i", 0.3474, 0.7082, 0.253], ["H", "2i", 0.4413, 0.1105, 0.8795], ["H", "2i", 0.4828, 0.5802, 0.6766], ["H", "2i", 0.5305, 0.1368, 0.19], ["Cu", "1a", 0, 0, 0], ["C", "2i", 0.0442, 0.2707, 0.5681], ["C", "2i", 0.0475, 0.4649, 0.8408], ["C", "2i", 0.0739, 0.9708, 0.7586], ["C", "2i", 0.0951, 0.4256, 0.4928], ["C", "2i", 0.143, 0.3004, 0.8807], ["C", "2i", 0.1646, 0.5694, 0.7669], ["C", "2i", 0.1811, 0.963, 0.6208], ["C", "2i", 0.1988, 0.6527, 0.0482], ["C", "2i", 0.235, 0.122, 0.5547], ["C", "2i", 0.3638, 0.2362, 0.8487], ["C", "2i", 0.3839, 0.504, 0.7345], ["C", "2i", 0.4813, 0.34, 0.7748], ["O", "2i", 0.1233, 0.0052, 0.2062], ["O", "2i", 0.1966, 0.9582, 0.8366], ["O", "2i", 0.3809, 0.2016, 0.196]], "relaxed_in": "r²SCAN+rVV10", "starting_structure": "a measured one from the Crystallography Open Database"}, "values": {"filled_shells": {"N 2p": {"electrons_per_atom": 3.7, "centre_eV": -5.89, "lower_mark_eV": -10.9, "upper_mark_eV": -1.8}, "H 1s": {"electrons_per_atom": 0.7, "centre_eV": -5.8, "lower_mark_eV": -10.2, "upper_mark_eV": -2.6}, "Cu 3d": {"electrons_per_atom": 9.3, "centre_eV": -2.13, "lower_mark_eV": -4.6, "upper_mark_eV": -0.8}, "C 2p": {"electrons_per_atom": 2.8, "centre_eV": -5.04, "lower_mark_eV": -9.5, "upper_mark_eV": -1.5}, "O 2p": {"electrons_per_atom": 4.8, "centre_eV": -3.98, "lower_mark_eV": -8.0, "upper_mark_eV": -1.3}}, "shares_within_0.3_eV_of_the_valence_band_top_percent": {"Cu 3d": 33, "O 2p": 32, "N 2p": 18, "C 2p": 7, "H 1s": 2, "the rest": 9}, "shares_within_0.3_eV_of_the_conduction_band_bottom_percent": {"Cu 3d": 59, "O 2p": 18, "N 2p": 11, "C 2p": 3, "H 1s": 1, "the rest": 9}, "shares_of_the_highest_filled_state_percent": {"O 2p": 33, "Cu 3d": 32, "N 2p": 18, "C 2p": 7, "H 1s": 2, "the rest": 9}, "shares_of_the_lowest_empty_state_percent": {"Cu 3d": 59, "O 2p": 17, "N 2p": 11, "C 2p": 3, "H 1s": 1, "the rest": 9}, "other_spins_edge_below_the_valence_band_top_eV": 0.38, "other_spins_edge_above_the_conduction_band_bottom_eV": 1.58, "top_and_bottom_have_opposite_spins": true}, "ground_state": {"method": "r²SCAN+rVV10", "program": "our DFT code", "energy_above_hull_meV_per_atom": 126, "magnetic_order": "ferromagnetic", "kind_of_order_is_decided_in_this_method": false}, "notes_on_the_results": {"notes": ["What a shell has below the lowest energy that is counted, as in the 2s bands of N, O and F, is left out, so its count can be short. That limit may run through a band here, so the marks and centres of N 2p and H 1s may depend on it.", "The remaining notes are on the crystal's structure and ground state.", "Its volume ends 6% smaller than in the measured structure from which it began. The calculation leaves out thermal and zero-point expansion.", "The magnetic order is undecided, since the lowest states are too close to rank with confidence."]}, "run_times": {"this_property": ["Our DFT code, r²SCAN+rVV10 single point with density of states (67 atoms, 36 k-points, 378-point k-mesh for the density of states, spin-polarised): 4.4 min on 16 vCPUs (AMD EPYC)."]}}